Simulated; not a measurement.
{"formula": "SmYbSe3", "space_group": "Cmcm", "property": "Bader charges", "method": {"name": "r²SCAN+rVV10, with Bader's analysis of the density", "program": "our DFT code", "known_error": "In our tests on ten compounds of lanthanides with 4f in the core, our DFT code's charge on the lanthanide was 0.03 to 0.08 e higher than VASP's, and no other element's differed by more."}, "notes": ["A Bader charge is not an oxidation state: in a salt it's usually smaller, and in an alloy it also counts how the atoms share the space.", "Our own script averages the atoms' charges, and gives any maximum of the density on a bond between two like atoms of a non-metal or metalloid to those atoms.", "Electrons between the atoms, as in an electride, count as an atom's unless the density has a maximum there.", "The values leave out spin–orbit coupling.", "The remaining notes are on the crystal's structure and ground state.", "Sm is calculated as trivalent, with its 4f electrons held in the core, so their moment and levels are left out. Its PAW file is pslibrary's, regenerated with an added f projector that was set by agreement with VASP.", "r²SCAN binds trivalent Yb too weakly, by about 0.6 eV for each Yb atom beyond its usual error, and divalent YbCl₂ by 0.4, in our tests against measurement. It also puts Yb's filled 4f levels too high, which narrows the gap of a compound of divalent Yb or closes it.", "The ground state's values with spin–orbit coupling are our DFT code's without it, plus the changes that VASP finds in r²SCAN, since our DFT code can't add it with our PAW files that hold 4f electrons in the core.", "r²SCAN+rVV10 can give a metal moments that are too large, or that the real one lacks, and can choose the wrong order."], "caution": "The crystal's structure or ground state is in some doubt; see the notes after the results.", "values": {"mean_charges_e": {"Sm": 1.87, "Yb": 1.74, "Se": -1.2}, "mean_basin_volumes_Å3": {"Sm": 18.5, "Yb": 15.1, "Se": 31.6}}, "structure": {"cell": {"a": 3.988, "b": 13.066, "c": 9.853}, "sites": [["Sm", "4c", 0, 0.251, 0.25], ["Yb", "4a", 0, 0, 0], ["Se", "4c", 0, 0.9097, 0.25], ["Se", "8f", 0, 0.3541, 0.5676]], "relaxed_in": "r²SCAN+rVV10", "starting_structure": "a measured one from the Crystallography Open Database"}, "ground_state": {"method": "r²SCAN+rVV10", "program": "our DFT code", "energy_above_hull_meV_per_atom": 41, "magnetic_order_without_the_4f_moments_of_Sm": "antiferromagnetic"}, "notes_on_the_results": {"notes": ["The remaining notes are on the crystal's structure and ground state.", "One compound that might be among its lowest competing phases, Sm₄Yb₁₁Se₂₂ (from the Materials Project, space group C2/m, with 37 atoms in its primitive cell), went uncalculated, so the energy above the hull may be too low.", "With an open 4f shell on Yb, the crystal may really have a gap: in our tests r²SCAN left none in NaYbS₂, to which HSE06 gave 2.2 eV.", "Spin–orbit coupling takes the ground state's density of states at the Fermi level from 0.33 to 0.49 per eV per atom."]}, "run_times": {"this_property": ["Our DFT code, r²SCAN+rVV10 single point with Bader charges (20 atoms, 240 k-points, spin-polarised): 4.9 min on 16 vCPUs (AMD EPYC)."]}}